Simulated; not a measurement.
{"material": "Ag₃Sb on Ge(110)", "family": "metallic compounds on silicon and germanium", "design": {"semiconductor": "Ge", "face": "(110)", "contact": "Ag3Sb"}, "name": "Ag₃Sb on Ge(110)", "semiconductor": "Ge", "semiconductor_face": "(110)", "contact": "Ag3Sb", "contact_structure": "relaxed from COD 1510041", "contact_space_group": "Pmmn", "spin": "none, so any magnetic order is left out", "terminating_element": null, "segregated_element": null, "method": "Periodic cells of alternating semiconductor and contact, each with two interfaces and its own orientation of the contact, which takes the strain. The learned potential PET-MAD chose each cell's endings and arrangement. Our DFT code then relaxed all but the semiconductor's middle in r²SCAN (PAW, 480 eV). A barrier joins r²SCAN's Fermi level to the bulk's HSE06 band edges through the electrostatic potential in that middle, with spin–orbit coupling in the valence edge. It and the interface energy are means of the cell's two interfaces. The interface energy is against the bulk semiconductor and the strained contact, whose strain energy is the learned potential's, at the chemical potentials given, which are in the middle of any range that is left free, and against the pure element for any added atoms. That with no reservoir has each cell at the potentials that favour it least, of those that the two crystals allow. A relaxation has settled once its forces are under 0.12 eV/Å and the next step promises under 0.03 eV, or once they are under 0.35 eV/Å and two steps have gained under 0.03 eV.", "check_against_measurements": {"summary": "This method failed its comparison with measurements on such contacts. Against published barriers of 12 compound contacts on Si and Ge, half of them sputtered nitrides and most with one reading, it was 0.30 eV off (root mean square). The difference between two contacts was 0.36 eV off, which is worse than the 0.26 eV of predicting none, and had the right sign in only 7 of 18 pairs that differ by 0.2 eV or more. Three of the nitrides, including the worst miss, had an amorphous layer at the interface, which the calculation lacks, but it fails without them too. SiGe and interface energies are unchecked. So these values are this method's, and aren't known to be a real contact's.", "properties": {}}, "known_limit": "In the comparison with measurements, six of the seven contacts on Ge whose electron barriers were calculated under 0.35 eV measure 0.49 to 0.60 eV. So a low calculated electron barrier on Ge, or a high one for holes, is probably not a real contact's.", "notes": ["every interface is clean and at 0 K; the search lets the outer 3 to 4 Å of each crystal mix, which for a reactive metal can take up most or all of the contact, as that may be only 11 Å thick", "the search is short and can miss the lowest arrangement, and the barriers have no image lowering or band bending", "the k-mesh is shifted to leave out the zone's centre, so states at a band's very edge aren't sampled; a negative barrier means that the Fermi level lies in the band, and its size is rough", "VASP supplied the band edges' small steps from the k-mesh to the true extrema, and the spin–orbit shift"], "caution": "Some of these results are doubtful; see the notes after them.", "electron_barrier_eV": 0.7, "hole_barrier_eV": -0.05, "hse06_band_gap_eV": 0.65, "interface_energy_J_per_m2": 0.61, "interface_energy_with_no_reservoir_J_per_m2": 0.61, "values_are": "means over the cells", "cells_without_a_result": 0, "barrier_standard_error_eV": 0.08, "barrier_standard_error_is": "from the 0.14 eV by which such a contact's cells usually scatter", "chemical_potentials_against_the_elements_eV": {"Ge": 0.0, "Ag": 0.04, "Sb": 0.04}, "cells": [{"contact_face": "(100)", "contact_strains_percent": [0.7, -5.4], "area_angstrom2": 91.1, "formula": "Ag63Ge104Sb21", "electron_barrier_eV": 0.68, "hole_barrier_eV": -0.03, "interface_energy_J_per_m2": 0.63, "k_mesh": [6, 2, 1], "largest_force_eV_per_angstrom": 0.066, "relaxation_settled": true, "thickest_mixed_layer_angstrom": 0.0, "contact_atoms": 84, "contact_atoms_over_3.6_angstrom_from_the_semiconductors": 60, "structure_from_the_learned_potential": {"lattice_angstrom": [[0.0, 5.676, 0.0], [-16.053, 0.0, 0.0], [3.322, -2.661, 44.36]], "species": ["Ag", "Sb", "Sb", "Sb", "Ag", "Ag", "Ag", "Ag", "Ag", "Ag", "Ag", "Ag", "Ag", "Ag", "Ag", "Ag", "Ag", "Ag", "Sb", "Sb", "Ag", "Sb", "Ag", "Ag", "Ge", "Ge", "Ge", "Ge", "Ge", "Ge", "Ge", "Ge", "Ge", "Ge", "Ge", "Ge", "Ge", "Ge", "Ge", "Ge", "Ge", "Ge", "Ge", "Ge", "Ge", "Ge", "Ge", "Ge", "Ge", "Ge", "Ge", "Ge", "Ge", "Ge", "Ge", "Ge", "Ge", "Ge", "Ge", "Ge", "Ge", "Ge", "Ge", "Ge", "Ge", "Ge", "Ge", "Ge", "Ge", "Ge", "Ge", "Ge", "Ge", "Ge", "Ge", "Ge", "Ge", "Ge", "Ge", "Ge", "Ge", "Ge", "Ge", "Ge", "Ge", "Ge", "Ge", "Ge", "Ge", "Ge", "Ge", "Ge", "Ge", "Ge", "Ge", "Ge", "Ge", "Ge", "Ge", "Ge", "Ge", "Ge", "Ge", "Ge", "Ge", "Ge", "Ge", "Ge", "Ge", "Ge", "Ge", "Ge", "Ge", "Ge", "Ge", "Ge", "Ge", "Ge", "Ge", "Ge", "Ge", "Ge", "Ge", "Ge", "Ge", "Ge", "Ge", "Ge", "Ag", "Ag", "Sb", "Ag", "Sb", "Sb", "Ag", "Ag", "Ag", "Ag", "Ag", "Ag", "Ag", "Ag", "Sb", "Ag", "Ag", "Ag", "Ag", "Ag", "Sb", "Sb", "Ag", "Ag", "Ag", "Ag", "Ag", "Ag", "Ag", "Ag", "Sb", "Sb", "Sb", "Ag", "Ag", "Ag", "Ag", "Ag", "Ag", "Ag", "Ag", "Ag", "Ag", "Ag", "Ag", "Sb", "Sb", "Sb", "Ag", "Ag", "Ag", "Ag", "Ag", "Ag", "Sb", "Sb", "Sb", "Ag", "Ag", "Ag"], "cartesian_positions_angstrom": [[-4.589, 1.983, -17.261], [-4.608, 4.856, -17.202], [-9.864, 4.858, -17.163], [-15.274, 4.922, -17.158], [-15.239, 2.057, -17.183], [-1.921, 3.384, -17.139], [-7.331, 0.591, -17.185], [-7.28, 3.412, -17.113], [-2.016, 0.558, -17.085], [-9.949, 1.982, -17.062], [-12.615, 3.531, -17.064], [-12.669, 0.721, -17.069], [-3.767, 3.281, -14.88], [-9.11, 3.448, -14.756], [-14.45, 3.34, -14.76], [-0.985, 4.756, -14.679], [-11.702, 2.215, -14.647], [-6.706, 4.907, -14.574], [-6.351, 1.974, -14.5], [-1.288, 1.878, -14.44], [-3.841, 0.374, -14.357], [-12.12, 5.122, -14.299], [-9.269, 0.641, -13.898], [-14.697, 0.642, -13.767], [-4.009, 4.402, -12.257], [-8.148, 4.393, -12.163], [-9.999, 2.681, -12.156], [-15.938, 4.383, -12.127], [-14.092, 2.697, -12.076], [-1.941, 2.979, -12.03], [-6.081, 3.014, -12.023], [-12.041, 4.049, -11.884], [-4.002, 0.027, -10.138], [-6.03, 1.435, -10.101], [-1.986, 1.435, -10.082], [-8.035, 5.676, -10.056], [-10.018, 1.406, -10.042], [0.006, 5.671, -10.029], [-12.028, 5.661, -10.021], [-14.051, 1.386, -10.006], [-4.016, 4.289, -8.08], [-6.006, 2.825, -8.054], [-2.024, 2.831, -8.047], [-10.025, 2.838, -8.036], [-8.009, 4.255, -8.042], [-14.043, 2.84, -8.025], [-0.013, 4.247, -8.028], [-12.031, 4.257, -8.017], [-14.047, 1.419, -6.02], [-10.033, 1.419, -6.02], [-6.02, 1.419, -6.02], [-2.007, 1.419, -6.02], [-12.04, 0.0, -6.02], [-8.027, 0.0, -6.02], [-4.013, 0.0, -6.02], [0.0, 0.0, -6.02], [-12.04, 4.257, -4.013], [-8.027, 4.257, -4.013], [-4.013, 4.257, -4.013], [0.0, 4.257, -4.013], [-10.033, 2.838, -4.013], [-6.02, 2.838, -4.013], [-2.007, 2.838, -4.013], [-14.047, 2.838, -4.013], [-10.033, 1.419, -2.007], [-6.02, 1.419, -2.007], [-2.007, 1.419, -2.007], [-14.047, 1.419, -2.007], [-8.027, 0.0, -2.007], [-4.013, 0.0, -2.007], [0.0, 0.0, -2.007], [-12.04, 0.0, -2.007], [-8.027, 4.257, 0.0], [-4.013, 4.257, 0.0], [0.0, 4.257, 0.0], [-12.04, 4.257, 0.0], [-6.02, 2.838, 0.0], [-2.007, 2.838, 0.0], [-14.047, 2.838, 0.0], [-10.033, 2.838, 0.0], [-6.02, 1.419, 2.007], [-2.007, 1.419, 2.007], [-14.047, 1.419, 2.007], [-10.033, 1.419, 2.007], [-4.013, 0.0, 2.007], [0.0, 0.0, 2.007], [-12.04, 0.0, 2.007], [-8.027, 0.0, 2.007], [-4.013, 4.257, 4.013], [0.0, 4.257, 4.013], [-12.04, 4.257, 4.013], [-8.027, 4.257, 4.013], [-2.007, 2.838, 4.013], [-14.047, 2.838, 4.013], [-10.033, 2.838, 4.013], [-6.02, 2.838, 4.013], [-2.007, 1.419, 6.02], [-14.047, 1.419, 6.02], [-10.033, 1.419, 6.02], [-6.02, 1.419, 6.02], [0.0, 0.0, 6.02], [-12.04, 0.0, 6.02], [-8.027, 0.0, 6.02], [-4.013, 0.0, 6.02], [0.003, 4.253, 8.022], [-14.042, 2.834, 8.017], [-2.025, 2.851, 8.023], [-12.037, 4.256, 8.036], [-4.038, 4.261, 8.041], [-10.023, 2.837, 8.042], [-8.019, 4.269, 8.054], [-6.03, 2.805, 8.078], [-0.014, 0.037, 9.998], [-2.013, 1.423, 10.017], [-14.04, 1.433, 10.026], [-12.033, 0.009, 10.046], [-10.051, 1.413, 10.055], [-4.003, 5.658, 10.07], [-8.044, 5.656, 10.1], [-6.017, 1.392, 10.136], [-14.058, 3.051, 11.891], [-8.102, 4.066, 12.011], [-3.964, 4.114, 12.012], [-0.062, 4.397, 12.061], [-1.908, 2.714, 12.107], [-10.168, 2.694, 12.159], [-12.012, 4.416, 12.165], [-6.026, 2.69, 12.256], [-0.7, 0.785, 13.715], [-11.387, 0.836, 13.892], [-14.216, 1.955, 14.29], [-5.856, 1.048, 14.354], [-3.283, 5.206, 14.42], [-8.32, 5.085, 14.498], [-8.789, 2.128, 14.544], [-13.724, 4.86, 14.648], [-3.02, 2.334, 14.672], [-0.445, 3.783, 14.749], [-11.077, 3.744, 14.757], [-5.751, 3.812, 14.879], [-14.643, 3.534, 17.037], [-4.041, 0.818, 17.053], [-11.873, 2.218, 17.103], [-14.707, 0.671, 17.074], [-9.363, 0.779, 17.158], [-9.289, 3.632, 17.117], [-12.001, 5.092, 17.086], [-3.954, 3.669, 17.153], [-1.248, 2.15, 17.152], [-6.623, 2.204, 17.195], [-1.226, 5.016, 17.196], [-6.619, 5.078, 17.264], [-5.705, 0.803, 19.696], [-11.084, 0.796, 19.674], [-0.341, 0.755, 19.706], [-3.093, 2.222, 19.605], [-8.48, 2.23, 19.705], [-13.812, 2.191, 19.588], [-3.11, 5.067, 19.629], [-8.487, 5.066, 19.683], [-13.815, 5.024, 19.602], [-5.719, 3.616, 19.68], [-11.076, 3.615, 19.602], [-0.348, 3.572, 19.647], [-4.005, 0.788, 22.16], [-9.355, 0.795, 22.217], [-14.67, 0.762, 22.188], [-3.991, 3.632, 22.134], [-9.355, 3.642, 22.194], [-14.681, 3.605, 22.163], [-6.596, 5.054, 22.199], [-11.951, 5.049, 22.148], [-1.221, 5.018, 22.172], [-6.621, 2.213, 22.194], [-11.972, 2.212, 22.158], [-1.248, 2.183, 22.163], [-5.726, 0.798, 24.73], [-11.077, 0.83, 24.689], [-0.357, 0.779, 24.681], [-3.125, 2.179, 24.643], [-8.48, 2.218, 24.752], [-13.791, 2.167, 24.739], [-3.125, 5.019, 24.668], [-8.472, 5.056, 24.755], [-13.811, 5.0, 24.723], [-5.722, 3.622, 24.662], [-11.056, 3.649, 24.647], [-0.339, 3.591, 24.653]]}, "structure_relaxed_in_r2scan": {"lattice_angstrom": [[0.0, 5.676, 0.0], [-16.053, 0.0, 0.0], [3.286, -2.673, 44.369]], "species": ["Ag", "Sb", "Sb", "Sb", "Ag", "Ag", "Ag", "Ag", "Ag", "Ag", "Ag", "Ag", "Ag", "Ag", "Ag", "Ag", "Ag", "Ag", "Sb", "Sb", "Ag", "Sb", "Ag", "Ag", "Ge", "Ge", "Ge", "Ge", "Ge", "Ge", "Ge", "Ge", "Ge", "Ge", "Ge", "Ge", "Ge", "Ge", "Ge", "Ge", "Ge", "Ge", "Ge", "Ge", "Ge", "Ge", "Ge", "Ge", "Ge", "Ge", "Ge", "Ge", "Ge", "Ge", "Ge", "Ge", "Ge", "Ge", "Ge", "Ge", "Ge", "Ge", "Ge", "Ge", "Ge", "Ge", "Ge", "Ge", "Ge", "Ge", "Ge", "Ge", "Ge", "Ge", "Ge", "Ge", "Ge", "Ge", "Ge", "Ge", "Ge", "Ge", "Ge", "Ge", "Ge", "Ge", "Ge", "Ge", "Ge", "Ge", "Ge", "Ge", "Ge", "Ge", "Ge", "Ge", "Ge", "Ge", "Ge", "Ge", "Ge", "Ge", "Ge", "Ge", "Ge", "Ge", "Ge", "Ge", "Ge", "Ge", "Ge", "Ge", "Ge", "Ge", "Ge", "Ge", "Ge", "Ge", "Ge", "Ge", "Ge", "Ge", "Ge", "Ge", "Ge", "Ge", "Ge", "Ge", "Ag", "Ag", "Sb", "Ag", "Sb", "Sb", "Ag", "Ag", "Ag", "Ag", "Ag", "Ag", "Ag", "Ag", "Sb", "Ag", "Ag", "Ag", "Ag", "Ag", "Sb", "Sb", "Ag", "Ag", "Ag", "Ag", "Ag", "Ag", "Ag", "Ag", "Sb", "Sb", "Sb", "Ag", "Ag", "Ag", "Ag", "Ag", "Ag", "Ag", "Ag", "Ag", "Ag", "Ag", "Ag", "Sb", "Sb", "Sb", "Ag", "Ag", "Ag", "Ag", "Ag", "Ag", "Sb", "Sb", "Sb", "Ag", "Ag", "Ag"], "cartesian_positions_angstrom": [[-4.558, 1.963, -17.273], [-4.624, 4.832, -17.249], [-9.839, 4.857, -17.228], [-15.276, 4.89, -17.148], [-15.173, 2.016, -17.111], [-1.904, 3.366, -17.121], [-7.304, 0.567, -17.235], [-7.286, 3.391, -17.067], [-2.025, 0.543, -17.067], [-9.909, 1.972, -17.002], [-12.597, 3.518, -17.025], [-12.628, 0.698, -17.062], [-3.752, 3.31, -14.91], [-9.121, 3.476, -14.731], [-14.43, 3.377, -14.728], [-0.976, 4.747, -14.675], [-11.67, 2.222, -14.631], [-6.783, 4.976, -14.592], [-6.3, 1.997, -14.491], [-1.343, 1.854, -14.381], [-3.85, 0.389, -14.347], [-12.138, 5.151, -14.231], [-9.315, 0.647, -13.811], [-14.737, 0.659, -13.738], [-4.005, 4.398, -12.279], [-8.163, 4.415, -12.143], [-9.983, 2.686, -12.123], [-15.92, 4.372, -12.105], [-14.1, 2.668, -12.054], [-1.942, 2.998, -11.981], [-6.095, 3.037, -12.013], [-12.047, 4.026, -11.865], [-4.013, 0.023, -10.144], [-6.04, 1.448, -10.094], [-1.992, 1.432, -10.06], [-8.043, 5.68, -10.038], [-10.039, 1.389, -10.027], [0.007, 5.669, -10.017], [-12.04, 5.628, -9.989], [-14.047, 1.377, -9.984], [-4.021, 4.296, -8.078], [-6.007, 2.836, -8.048], [-2.03, 2.842, -8.037], [-10.034, 2.834, -8.032], [-8.015, 4.249, -8.035], [-14.041, 2.838, -8.012], [-0.012, 4.238, -8.023], [-12.034, 4.239, -7.99], [-14.047, 1.419, -6.02], [-10.033, 1.419, -6.02], [-6.02, 1.419, -6.02], [-2.007, 1.419, -6.02], [-12.04, 0.0, -6.02], [-8.027, 0.0, -6.02], [-4.013, 0.0, -6.02], [0.0, 0.0, -6.02], [-12.04, 4.257, -4.013], [-8.027, 4.257, -4.013], [-4.013, 4.257, -4.013], [0.0, 4.257, -4.013], [-10.033, 2.838, -4.013], [-6.02, 2.838, -4.013], [-2.007, 2.838, -4.013], [-14.047, 2.838, -4.013], [-10.033, 1.419, -2.007], [-6.02, 1.419, -2.007], [-2.007, 1.419, -2.007], [-14.047, 1.419, -2.007], [-8.027, 0.0, -2.007], [-4.013, 0.0, -2.007], [0.0, 0.0, -2.007], [-12.04, 0.0, -2.007], [-8.027, 4.257, 0.0], [-4.013, 4.257, 0.0], [0.0, 4.257, 0.0], [-12.04, 4.257, 0.0], [-6.02, 2.838, 0.0], [-2.007, 2.838, 0.0], [-14.047, 2.838, 0.0], [-10.033, 2.838, 0.0], [-6.02, 1.419, 2.007], [-2.007, 1.419, 2.007], [-14.047, 1.419, 2.007], [-10.033, 1.419, 2.007], [-4.013, 0.0, 2.007], [0.0, 0.0, 2.007], [-12.04, 0.0, 2.007], [-8.027, 0.0, 2.007], [-4.013, 4.257, 4.013], [0.0, 4.257, 4.013], [-12.04, 4.257, 4.013], [-8.027, 4.257, 4.013], [-2.007, 2.838, 4.013], [-14.047, 2.838, 4.013], [-10.033, 2.838, 4.013], [-6.02, 2.838, 4.013], [-2.007, 1.419, 6.02], [-14.047, 1.419, 6.02], [-10.033, 1.419, 6.02], [-6.02, 1.419, 6.02], [0.0, 0.0, 6.02], [-12.04, 0.0, 6.02], [-8.027, 0.0, 6.02], [-4.013, 0.0, 6.02], [0.004, 4.254, 8.009], [-14.043, 2.853, 7.991], [-2.023, 2.859, 8.018], [-12.044, 4.259, 8.033], [-4.043, 4.248, 8.032], [-10.027, 2.842, 8.035], [-8.02, 4.258, 8.047], [-6.034, 2.798, 8.075], [-0.007, 0.041, 9.977], [-2.008, 1.42, 10.003], [-14.052, 1.464, 9.99], [-12.054, 0.023, 10.032], [-10.057, 1.407, 10.034], [-4.008, 5.66, 10.05], [-8.053, 5.642, 10.096], [-6.028, 1.391, 10.137], [-14.065, 3.06, 11.871], [-8.113, 4.049, 12.013], [-3.967, 4.092, 11.968], [-0.067, 4.416, 12.039], [-1.893, 2.721, 12.085], [-10.18, 2.672, 12.138], [-12.0, 4.4, 12.131], [-6.023, 2.689, 12.27], [-0.741, 0.759, 13.702], [-11.425, 0.813, 13.799], [-14.23, 1.914, 14.226], [-5.863, 1.028, 14.336], [-3.347, 5.233, 14.362], [-8.284, 5.064, 14.505], [-8.876, 2.054, 14.55], [-13.697, 4.843, 14.629], [-3.016, 2.346, 14.673], [-0.424, 3.736, 14.717], [-11.093, 3.705, 14.732], [-5.744, 3.781, 14.904], [-14.63, 3.545, 17.004], [-4.063, 0.84, 17.042], [-11.866, 2.22, 17.172], [-14.676, 0.69, 17.06], [-9.348, 0.808, 17.205], [-9.311, 3.662, 17.066], [-11.978, 5.097, 17.035], [-3.948, 3.693, 17.141], [-1.26, 2.183, 17.148], [-6.653, 2.234, 17.219], [-1.17, 5.054, 17.116], [-6.598, 5.099, 17.278], [-5.679, 0.811, 19.69], [-11.053, 0.792, 19.679], [-0.316, 0.754, 19.685], [-3.082, 2.218, 19.58], [-8.47, 2.225, 19.712], [-13.8, 2.19, 19.598], [-3.083, 5.063, 19.637], [-8.444, 5.056, 19.699], [-13.777, 5.025, 19.558], [-5.693, 3.612, 19.685], [-11.039, 3.609, 19.629], [-0.329, 3.576, 19.651], [-4.023, 0.786, 22.135], [-9.371, 0.774, 22.226], [-14.688, 0.758, 22.195], [-4.014, 3.639, 22.131], [-9.376, 3.629, 22.215], [-14.691, 3.61, 22.179], [-6.594, 5.054, 22.22], [-11.953, 5.038, 22.13], [-1.213, 5.018, 22.177], [-6.652, 2.214, 22.199], [-11.993, 2.2, 22.196], [-1.249, 2.182, 22.127], [-5.693, 0.794, 24.72], [-11.061, 0.821, 24.697], [-0.336, 0.783, 24.677], [-3.12, 2.18, 24.609], [-8.485, 2.209, 24.761], [-13.791, 2.173, 24.78], [-3.098, 5.024, 24.674], [-8.444, 5.05, 24.812], [-13.787, 5.008, 24.725], [-5.708, 3.617, 24.668], [-11.05, 3.643, 24.669], [-0.322, 3.585, 24.66]]}}, {"contact_face": "(110)", "contact_strains_percent": [6.8, 3.8], "area_angstrom2": 45.6, "formula": "Ag23Ge52Sb8", "electron_barrier_eV": 0.71, "hole_barrier_eV": -0.06, "interface_energy_J_per_m2": 0.56, "rough_electron_barriers_at_the_semiconductors_upper_and_lower_faces_from_the_field_in_its_middle_eV": [0.77, 0.66], "k_mesh": [6, 4, 1], "largest_force_eV_per_angstrom": 0.087, "relaxation_settled": true, "thickest_mixed_layer_angstrom": 0.0, "contact_atoms": 31, "contact_atoms_over_3.6_angstrom_from_the_semiconductors": 21, "structure_from_the_learned_potential": {"lattice_angstrom": [[0.0, 5.676, 0.0], [-8.027, 0.0, 0.0], [-1.226, 2.659, 40.474]], "species": ["Ag", "Ag", "Ag", "Ag", "Sb", "Sb", "Ag", "Ge", "Ge", "Ge", "Ge", "Ge", "Ge", "Ge", "Ge", "Ge", "Ge", "Ge", "Ge", "Ge", "Ge", "Ge", "Ge", "Ge", "Ge", "Ge", "Ge", "Ge", "Ge", "Ge", "Ge", "Ge", "Ge", "Ge", "Ge", "Ge", "Ge", "Ge", "Ge", "Ge", "Ge", "Ge", "Ge", "Ge", "Ge", "Ge", "Ge", "Ge", "Ge", "Ge", "Ge", "Ge", "Ge", "Ge", "Ge", "Ge", "Ge", "Ge", "Ge", "Ag", "Ag", "Ag", "Sb", "Ag", "Sb", "Ag", "Ag", "Ag", "Ag", "Ag", "Ag", "Sb", "Sb", "Ag", "Ag", "Ag", "Ag", "Ag", "Ag", "Sb", "Sb", "Ag", "Ag"], "cartesian_positions_angstrom": [[-4.435, 1.649, -16.334], [-0.954, 3.658, -15.969], [-3.766, 4.331, -15.016], [-6.542, 2.749, -14.808], [-7.747, 5.541, -14.271], [-2.197, 1.615, -14.353], [-4.984, 0.739, -13.646], [-4.094, 4.369, -12.189], [-5.936, 2.743, -12.119], [-2.063, 2.939, -12.028], [-7.961, 4.186, -12.005], [-4.019, 5.657, -10.064], [-6.002, 1.422, -10.036], [-2.026, 1.416, -10.07], [-8.014, 0.018, -10.049], [-6.02, 2.844, -8.03], [-2.004, 2.824, -8.042], [-4.004, 4.258, -8.037], [-0.004, 4.268, -8.038], [-6.02, 1.419, -6.02], [-2.007, 1.419, -6.02], [-4.013, 0.0, -6.02], [0.0, 0.0, -6.02], [-4.013, 4.257, -4.013], [0.0, 4.257, -4.013], [-2.007, 2.838, -4.013], [-6.02, 2.838, -4.013], [-2.007, 1.419, -2.007], [-6.02, 1.419, -2.007], [0.0, 0.0, -2.007], [-4.013, 0.0, -2.007], [0.0, 4.257, 0.0], [-4.013, 4.257, 0.0], [-6.02, 2.838, 0.0], [-2.007, 2.838, 0.0], [-6.02, 1.419, 2.007], [-2.007, 1.419, 2.007], [-4.013, 0.0, 2.007], [0.0, 0.0, 2.007], [-4.013, 4.257, 4.013], [0.0, 4.257, 4.013], [-2.007, 2.838, 4.013], [-6.02, 2.838, 4.013], [-2.007, 1.419, 6.02], [-6.02, 1.419, 6.02], [0.0, 0.0, 6.02], [-4.013, 0.0, 6.02], [0.007, 4.245, 8.022], [-2.017, 2.842, 8.028], [-4.021, 4.272, 8.043], [-6.013, 2.809, 8.062], [-0.028, 5.665, 10.026], [-2.006, 1.444, 10.048], [-3.987, 5.662, 10.085], [-6.032, 1.38, 10.091], [-6.053, 2.965, 12.005], [-0.083, 4.369, 12.113], [-1.967, 2.752, 12.146], [-3.964, 4.256, 12.116], [-0.932, 0.802, 13.581], [-4.14, 5.506, 14.326], [-6.984, 4.744, 14.619], [-6.049, 1.845, 14.464], [-2.938, 2.406, 14.743], [-1.782, 4.791, 15.705], [-0.27, 2.04, 16.256], [-4.987, 3.542, 16.429], [-7.565, 4.64, 17.461], [-3.77, 0.827, 17.067], [-2.459, 3.334, 17.992], [-6.253, 1.915, 18.486], [-5.126, 4.718, 18.999], [-1.01, 1.033, 18.964], [-8.111, 3.559, 20.085], [-3.732, 1.706, 19.914], [-2.72, 4.579, 20.641], [-6.886, 0.634, 21.037], [-5.585, 3.324, 21.475], [-1.476, 1.607, 21.808], [-0.334, 4.487, 22.817], [-4.419, 0.954, 22.662], [-3.058, 3.463, 23.246], [-7.267, 1.866, 23.725]]}, "structure_relaxed_in_r2scan": {"lattice_angstrom": [[0.0, 5.676, 0.0], [-8.027, 0.0, 0.0], [-1.415, 2.408, 40.558]], "species": ["Ag", "Ag", "Ag", "Ag", "Sb", "Sb", "Ag", "Ge", "Ge", "Ge", "Ge", "Ge", "Ge", "Ge", "Ge", "Ge", "Ge", "Ge", "Ge", "Ge", "Ge", "Ge", "Ge", "Ge", "Ge", "Ge", "Ge", "Ge", "Ge", "Ge", "Ge", "Ge", "Ge", "Ge", "Ge", "Ge", "Ge", "Ge", "Ge", "Ge", "Ge", "Ge", "Ge", "Ge", "Ge", "Ge", "Ge", "Ge", "Ge", "Ge", "Ge", "Ge", "Ge", "Ge", "Ge", "Ge", "Ge", "Ge", "Ge", "Ag", "Ag", "Ag", "Sb", "Ag", "Sb", "Ag", "Ag", "Ag", "Ag", "Ag", "Ag", "Sb", "Sb", "Ag", "Ag", "Ag", "Ag", "Ag", "Ag", "Sb", "Sb", "Ag", "Ag"], "cartesian_positions_angstrom": [[-4.291, 1.59, -16.285], [-0.968, 3.664, -16.045], [-3.802, 4.256, -14.923], [-6.519, 2.694, -14.834], [-7.875, 5.5, -14.264], [-2.15, 1.682, -14.349], [-5.02, 0.707, -13.644], [-4.125, 4.376, -12.157], [-5.946, 2.732, -12.133], [-2.078, 2.964, -11.986], [-7.971, 4.173, -11.966], [-4.027, 5.66, -10.051], [-6.016, 1.431, -10.043], [-2.034, 1.416, -10.055], [-8.02, 0.018, -10.027], [-6.027, 2.84, -8.03], [-2.012, 2.834, -8.034], [-4.015, 4.256, -8.033], [-0.01, 4.258, -8.027], [-6.02, 1.419, -6.02], [-2.007, 1.419, -6.02], [-4.013, 0.0, -6.02], [0.0, 0.0, -6.02], [-4.013, 4.257, -4.013], [0.0, 4.257, -4.013], [-2.007, 2.838, -4.013], [-6.02, 2.838, -4.013], [-2.007, 1.419, -2.007], [-6.02, 1.419, -2.007], [0.0, 0.0, -2.007], [-4.013, 0.0, -2.007], [0.0, 4.257, 0.0], [-4.013, 4.257, 0.0], [-6.02, 2.838, 0.0], [-2.007, 2.838, 0.0], [-6.02, 1.419, 2.007], [-2.007, 1.419, 2.007], [-4.013, 0.0, 2.007], [0.0, 0.0, 2.007], [-4.013, 4.257, 4.013], [0.0, 4.257, 4.013], [-2.007, 2.838, 4.013], [-6.02, 2.838, 4.013], [-2.007, 1.419, 6.02], [-6.02, 1.419, 6.02], [0.0, 0.0, 6.02], [-4.013, 0.0, 6.02], [0.01, 4.25, 8.024], [-2.007, 2.844, 8.02], [-4.017, 4.26, 8.028], [-6.012, 2.822, 8.05], [-0.016, 5.654, 10.035], [-1.999, 1.435, 10.017], [-3.979, 5.652, 10.072], [-6.022, 1.38, 10.066], [-6.057, 2.968, 11.978], [-0.094, 4.359, 12.12], [-1.943, 2.724, 12.107], [-3.94, 4.225, 12.088], [-1.118, 0.762, 13.606], [-3.998, 5.484, 14.3], [-7.121, 4.755, 14.618], [-6.002, 1.693, 14.366], [-3.019, 2.53, 14.676], [-1.774, 4.803, 15.863], [-0.15, 2.291, 16.174], [-5.146, 3.48, 16.338], [-7.468, 4.846, 17.498], [-3.871, 0.89, 16.974], [-2.485, 3.198, 17.99], [-6.26, 1.861, 18.452], [-4.953, 4.662, 18.903], [-0.961, 1.096, 19.048], [-7.91, 3.503, 20.161], [-3.778, 1.604, 20.006], [-2.545, 4.509, 20.611], [-6.851, 0.618, 21.086], [-5.392, 3.623, 21.451], [-1.537, 1.538, 21.884], [-0.351, 4.47, 22.835], [-4.655, 1.284, 22.84], [-2.998, 3.548, 23.251], [-7.508, 1.754, 23.98]]}}, {"contact_face": "(100)", "contact_strains_percent": [6.8, 0.4], "area_angstrom2": 68.3, "formula": "Ag43Ge84Sb14", "electron_barrier_eV": 0.71, "hole_barrier_eV": -0.06, "interface_energy_J_per_m2": 0.64, "k_mesh": [6, 2, 1], "largest_force_eV_per_angstrom": 0.059, "relaxation_settled": true, "thickest_mixed_layer_angstrom": 0.0, "contact_atoms": 57, "contact_atoms_over_3.6_angstrom_from_the_semiconductors": 41, "structure_from_the_learned_potential": {"lattice_angstrom": [[0.0, 5.676, 0.0], [-12.04, 0.0, 0.0], [4.116, 2.453, 45.208]], "species": ["Sb", "Ag", "Ag", "Ag", "Ag", "Ag", "Ag", "Sb", "Ag", "Ag", "Ag", "Ag", "Ag", "Sb", "Ag", "Sb", "Ag", "Ge", "Ge", "Ge", "Ge", "Ge", "Ge", "Ge", "Ge", "Ge", "Ge", "Ge", "Ge", "Ge", "Ge", "Ge", "Ge", "Ge", "Ge", "Ge", "Ge", "Ge", "Ge", "Ge", "Ge", "Ge", "Ge", "Ge", "Ge", "Ge", "Ge", "Ge", "Ge", "Ge", "Ge", "Ge", "Ge", "Ge", "Ge", "Ge", "Ge", "Ge", "Ge", "Ge", "Ge", "Ge", "Ge", "Ge", "Ge", "Ge", "Ge", "Ge", "Ge", "Ge", "Ge", "Ge", "Ge", "Ge", "Ge", "Ge", "Ge", "Ge", "Ge", "Ge", "Ge", "Ge", "Ge", "Ge", "Ge", "Ge", "Ge", "Ge", "Ge", "Ge", "Ge", "Ge", "Ge", "Ge", "Ge", "Ge", "Ge", "Ge", "Ge", "Ge", "Ge", "Ag", "Sb", "Ag", "Sb", "Ag", "Ag", "Ag", "Ag", "Ag", "Ag", "Ag", "Sb", "Ag", "Ag", "Ag", "Sb", "Ag", "Ag", "Sb", "Sb", "Ag", "Ag", "Ag", "Ag", "Ag", "Ag", "Ag", "Ag", "Ag", "Ag", "Sb", "Sb", "Ag", "Ag", "Sb", "Sb", "Ag", "Ag", "Ag", "Ag"], "cartesian_positions_angstrom": [[-2.151, 1.485, -17.202], [-11.069, 1.387, -17.08], [-5.116, 1.342, -17.089], [-9.779, 4.074, -17.11], [-0.624, 3.932, -17.024], [-6.913, 4.574, -16.965], [-3.944, 3.992, -16.879], [-8.044, 1.725, -16.722], [-2.119, 5.139, -14.985], [-6.135, 2.865, -14.827], [-0.522, 2.132, -14.647], [-3.315, 2.212, -14.616], [-8.637, 4.412, -14.584], [-11.432, 5.096, -14.563], [-9.711, 1.691, -14.416], [-4.777, 5.349, -14.349], [-7.226, 0.766, -13.358], [-2.0, 2.759, -12.308], [-9.929, 2.754, -12.092], [-11.968, 4.146, -12.064], [-4.065, 4.156, -12.017], [-6.124, 2.784, -12.017], [-8.022, 4.333, -11.954], [-2.009, 1.438, -10.178], [0.007, 5.692, -10.115], [-4.016, 5.682, -10.069], [-10.016, 1.42, -10.033], [-6.035, 1.404, -9.992], [-8.037, 5.68, -9.933], [-2.0, 2.808, -8.085], [-0.019, 4.285, -8.068], [-3.986, 4.271, -8.045], [-10.063, 2.836, -8.026], [-5.995, 2.847, -8.011], [-8.033, 4.222, -7.986], [-2.007, 1.419, -6.02], [-10.033, 1.419, -6.02], [-6.02, 1.419, -6.02], [0.0, 0.0, -6.02], [-8.027, 0.0, -6.02], [-4.013, 0.0, -6.02], [0.0, 4.257, -4.013], [-8.027, 4.257, -4.013], [-4.013, 4.257, -4.013], [-10.033, 2.838, -4.013], [-6.02, 2.838, -4.013], [-2.007, 2.838, -4.013], [-10.033, 1.419, -2.007], [-6.02, 1.419, -2.007], [-2.007, 1.419, -2.007], [-8.027, 0.0, -2.007], [-4.013, 0.0, -2.007], [0.0, 0.0, -2.007], [-8.027, 4.257, 0.0], [-4.013, 4.257, 0.0], [0.0, 4.257, 0.0], [-6.02, 2.838, 0.0], [-2.007, 2.838, 0.0], [-10.033, 2.838, 0.0], [-6.02, 1.419, 2.007], [-2.007, 1.419, 2.007], [-10.033, 1.419, 2.007], [-4.013, 0.0, 2.007], [0.0, 0.0, 2.007], [-8.027, 0.0, 2.007], [-4.013, 4.257, 4.013], [0.0, 4.257, 4.013], [-8.027, 4.257, 4.013], [-2.007, 2.838, 4.013], [-10.033, 2.838, 4.013], [-6.02, 2.838, 4.013], [-2.007, 1.419, 6.02], [-10.033, 1.419, 6.02], [-6.02, 1.419, 6.02], [0.0, 0.0, 6.02], [-8.027, 0.0, 6.02], [-4.013, 0.0, 6.02], [-0.008, 4.259, 8.035], [-8.021, 4.259, 8.037], [-10.034, 2.84, 8.027], [-4.018, 4.272, 8.047], [-2.016, 2.837, 8.035], [-6.016, 2.831, 8.039], [-10.036, 1.399, 10.02], [-0.016, 5.672, 10.05], [-2.012, 1.438, 10.063], [-8.022, 5.668, 10.058], [-4.017, 5.678, 10.078], [-6.025, 1.438, 10.074], [-10.035, 2.834, 12.004], [-6.035, 2.872, 12.084], [-1.999, 2.848, 12.085], [-4.013, 4.26, 12.101], [-12.021, 4.255, 12.066], [-8.06, 4.272, 12.091], [-6.033, 1.321, 13.992], [-2.013, 1.284, 14.003], [-4.036, 5.561, 14.175], [-8.122, 5.679, 14.122], [-11.939, 5.625, 14.12], [-10.05, 1.606, 14.129], [-11.437, 3.238, 15.733], [-1.982, 2.445, 16.418], [-4.058, 4.468, 16.451], [-6.068, 2.365, 16.456], [-8.832, 2.729, 16.42], [-10.003, -0.001, 16.415], [-7.139, 5.09, 16.462], [-1.015, 5.327, 16.549], [-5.526, 0.596, 18.558], [-2.542, 0.768, 18.656], [-11.572, 1.145, 18.633], [-10.164, 4.035, 18.722], [-8.498, 0.899, 18.734], [-1.004, 3.891, 19.001], [-7.198, 3.78, 18.975], [-4.012, 3.89, 19.153], [-11.549, 5.036, 21.194], [-5.677, 4.949, 21.185], [-1.026, 1.924, 21.141], [-7.111, 1.872, 21.131], [-10.073, 1.967, 21.127], [-4.109, 1.728, 21.04], [-8.67, 4.919, 21.187], [-2.472, 5.02, 21.243], [-11.576, 1.065, 23.516], [-5.59, 0.957, 23.518], [-8.607, 0.982, 23.503], [-2.591, 1.039, 23.529], [-1.072, 3.971, 23.54], [-7.093, 3.879, 23.442], [-10.128, 3.913, 23.51], [-4.046, 3.933, 23.49], [-11.624, 4.981, 25.802], [-5.52, 4.832, 25.792], [-1.09, 1.923, 25.891], [-7.085, 1.94, 25.868], [-10.103, 1.824, 25.947], [-4.125, 2.051, 25.797], [-8.508, 4.868, 25.752], [-2.616, 5.026, 25.918]]}, "structure_relaxed_in_r2scan": {"lattice_angstrom": [[0.0, 5.676, 0.0], [-12.04, 0.0, 0.0], [4.105, 2.414, 45.297]], "species": ["Sb", "Ag", "Ag", "Ag", "Ag", "Ag", "Ag", "Sb", "Ag", "Ag", "Ag", "Ag", "Ag", "Sb", "Ag", "Sb", "Ag", "Ge", "Ge", "Ge", "Ge", "Ge", "Ge", "Ge", "Ge", "Ge", "Ge", "Ge", "Ge", "Ge", "Ge", "Ge", "Ge", "Ge", "Ge", "Ge", "Ge", "Ge", "Ge", "Ge", "Ge", "Ge", "Ge", "Ge", "Ge", "Ge", "Ge", "Ge", "Ge", "Ge", "Ge", "Ge", "Ge", "Ge", "Ge", "Ge", "Ge", "Ge", "Ge", "Ge", "Ge", "Ge", "Ge", "Ge", "Ge", "Ge", "Ge", "Ge", "Ge", "Ge", "Ge", "Ge", "Ge", "Ge", "Ge", "Ge", "Ge", "Ge", "Ge", "Ge", "Ge", "Ge", "Ge", "Ge", "Ge", "Ge", "Ge", "Ge", "Ge", "Ge", "Ge", "Ge", "Ge", "Ge", "Ge", "Ge", "Ge", "Ge", "Ge", "Ge", "Ge", "Ag", "Sb", "Ag", "Sb", "Ag", "Ag", "Ag", "Ag", "Ag", "Ag", "Ag", "Sb", "Ag", "Ag", "Ag", "Sb", "Ag", "Ag", "Sb", "Sb", "Ag", "Ag", "Ag", "Ag", "Ag", "Ag", "Ag", "Ag", "Ag", "Ag", "Sb", "Sb", "Ag", "Ag", "Sb", "Sb", "Ag", "Ag", "Ag", "Ag"], "cartesian_positions_angstrom": [[-2.182, 1.543, -17.275], [-11.031, 1.387, -17.045], [-5.155, 1.334, -17.077], [-9.766, 4.157, -17.117], [-0.563, 3.88, -16.98], [-6.861, 4.566, -16.985], [-3.982, 3.965, -16.861], [-8.067, 1.865, -16.695], [-2.117, 5.17, -15.024], [-6.146, 2.872, -14.8], [-0.556, 2.086, -14.608], [-3.325, 2.219, -14.607], [-8.656, 4.37, -14.566], [-11.462, 5.1, -14.546], [-9.707, 1.628, -14.37], [-4.74, 5.336, -14.345], [-7.209, 0.729, -13.367], [-1.999, 2.782, -12.3], [-9.932, 2.747, -12.077], [-11.966, 4.142, -12.034], [-4.086, 4.117, -12.0], [-6.145, 2.742, -12.02], [-8.021, 4.316, -11.946], [-2.015, 1.435, -10.173], [0.004, 5.689, -10.091], [-4.027, 5.669, -10.06], [-10.021, 1.424, -10.016], [-6.038, 1.4, -9.974], [-8.042, 5.682, -9.928], [-2.005, 2.807, -8.084], [-0.022, 4.271, -8.058], [-3.99, 4.26, -8.036], [-10.06, 2.843, -8.018], [-6.0, 2.848, -8.006], [-8.033, 4.223, -7.987], [-2.007, 1.419, -6.02], [-10.033, 1.419, -6.02], [-6.02, 1.419, -6.02], [0.0, 0.0, -6.02], [-8.027, 0.0, -6.02], [-4.013, 0.0, -6.02], [0.0, 4.257, -4.013], [-8.027, 4.257, -4.013], [-4.013, 4.257, -4.013], [-10.033, 2.838, -4.013], [-6.02, 2.838, -4.013], [-2.007, 2.838, -4.013], [-10.033, 1.419, -2.007], [-6.02, 1.419, -2.007], [-2.007, 1.419, -2.007], [-8.027, 0.0, -2.007], [-4.013, 0.0, -2.007], [0.0, 0.0, -2.007], [-8.027, 4.257, 0.0], [-4.013, 4.257, 0.0], [0.0, 4.257, 0.0], [-6.02, 2.838, 0.0], [-2.007, 2.838, 0.0], [-10.033, 2.838, 0.0], [-6.02, 1.419, 2.007], [-2.007, 1.419, 2.007], [-10.033, 1.419, 2.007], [-4.013, 0.0, 2.007], [0.0, 0.0, 2.007], [-8.027, 0.0, 2.007], [-4.013, 4.257, 4.013], [0.0, 4.257, 4.013], [-8.027, 4.257, 4.013], [-2.007, 2.838, 4.013], [-10.033, 2.838, 4.013], [-6.02, 2.838, 4.013], [-2.007, 1.419, 6.02], [-10.033, 1.419, 6.02], [-6.02, 1.419, 6.02], [0.0, 0.0, 6.02], [-8.027, 0.0, 6.02], [-4.013, 0.0, 6.02], [-0.006, 4.251, 8.026], [-8.021, 4.251, 8.032], [-10.034, 2.836, 8.025], [-4.016, 4.262, 8.034], [-2.015, 2.835, 8.028], [-6.015, 2.831, 8.03], [-10.035, 1.389, 10.016], [-0.015, 5.671, 10.028], [-2.012, 1.42, 10.042], [-8.019, 5.67, 10.039], [-4.013, 5.668, 10.05], [-6.019, 1.419, 10.05], [-10.031, 2.841, 11.973], [-6.026, 2.861, 12.047], [-1.996, 2.83, 12.059], [-4.006, 4.261, 12.078], [-12.023, 4.249, 12.034], [-8.052, 4.26, 12.06], [-6.044, 1.307, 13.96], [-1.989, 1.271, 13.991], [-4.032, 5.562, 14.153], [-8.13, 5.665, 14.076], [-11.916, 5.623, 14.068], [-10.041, 1.585, 14.082], [-11.44, 3.308, 15.574], [-1.953, 2.431, 16.408], [-4.067, 4.415, 16.392], [-6.105, 2.333, 16.424], [-8.88, 2.744, 16.374], [-10.004, 0.013, 16.366], [-7.186, 5.059, 16.434], [-0.986, 5.324, 16.543], [-5.533, 0.567, 18.512], [-2.537, 0.747, 18.644], [-11.612, 1.136, 18.624], [-10.162, 4.121, 18.685], [-8.459, 0.925, 18.705], [-0.988, 3.884, 18.996], [-7.219, 3.778, 18.966], [-4.019, 3.922, 19.151], [-11.538, 5.061, 21.192], [-5.67, 5.001, 21.186], [-0.991, 1.97, 21.213], [-7.141, 1.906, 21.182], [-10.08, 1.981, 21.155], [-4.116, 1.734, 20.987], [-8.695, 4.947, 21.159], [-2.479, 5.068, 21.242], [-11.584, 1.042, 23.56], [-5.617, 0.943, 23.549], [-8.59, 0.97, 23.526], [-2.567, 1.029, 23.55], [-1.065, 3.949, 23.54], [-7.106, 3.887, 23.458], [-10.111, 3.974, 23.574], [-4.068, 4.002, 23.511], [-11.652, 5.028, 25.862], [-5.52, 4.833, 25.873], [-1.113, 1.929, 25.966], [-7.054, 1.955, 25.955], [-10.067, 1.818, 26.032], [-4.112, 2.053, 25.801], [-8.531, 4.915, 25.812], [-2.654, 5.012, 25.937]]}}], "notes_on_the_results": {"notes": ["at hole barriers under 0.02 eV the Fermi level is inside r²SCAN's own valence band, whose holes may hold the barrier up"]}, "run_times": ["structure search with the learned potential PET-MAD, 3 runs (83 to 188 atoms): 496 to 1,058 s each on 16 vCPUs (AMD EPYC).", "r²SCAN relaxation in our DFT code (188 atoms): 188 s on 60 vCPUs (AMD EPYC).", "r²SCAN single point in our DFT code (188 atoms): 546 s on 60 vCPUs (AMD EPYC).", "r²SCAN relaxation in our DFT code, 2 runs (83 to 141 atoms): 172 to 344 s each on 16 vCPUs (Intel Xeon).", "r²SCAN single point in our DFT code (83 atoms): 184 s on 16 vCPUs (AMD EPYC).", "r²SCAN single point in our DFT code (141 atoms): 149 s on 60 vCPUs (AMD EPYC)."]}